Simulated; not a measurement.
{"formula": "Ti3Nb", "space_group": "I4/mmm", "property": "relaxed structure and formation energy", "method": {"name": "r²SCAN", "program": "dft", "known_error": "On alloys and other crystals with few anions or none in our tests, it missed measured formation enthalpies by 0.05 eV per atom and volumes by 1.5% on average. Its competing phases and elements may have used any of our builds. Put on one zero, their energies agreed within 0.13 meV per atom in nine of ten, but about one magnetic run in fifty ended in another state."}, "notes": ["A learned potential took the relaxation's first steps, and DFT finished it. No distortion of lower symmetry was looked for, except any that an order of spins or orbitals brings, so the crystal may be unstable against one.", "The hull is built from a list of measured and predicted phases of these elements, in the same method. Most of those were relaxed by a learned potential and then loosely by DFT, which in a few left the potential's cell as it was.", "In our tests the cohesive energies of 22 transition metals missed by 0.4 eV per atom on average, and a compound carries its elements' errors in proportion.", "The states at the Fermi level are averaged over about 0.1 eV.", "A label such as Ti1 counts that element's sites, in the structure's order.", "The formation energy is relative to ω-Ti (lower in r²SCAN than its usual form) and bcc Nb.", "The relaxed crystal is itself among the listed phases, one from the Materials Project.", "r²SCAN can give a metal moments that are too large, or that the real one lacks, and can choose the wrong order."], "values": {"formation_energy_eV_per_atom": 0.092, "energy_above_hull_meV_per_atom": 92, "cohesive_energy_eV_per_atom": 5.03, "band_gap_eV": 0.0, "states_at_fermi_level_per_eV_per_atom": 1.16, "unenhanced_sommerfeld_coefficient_mJ_per_K2_per_mol_of_atoms": 2.73, "density_g_per_cm3": 5.59, "volume_Å3_per_atom": 17.57, "magnetic_order": "ferromagnetic", "kind_of_order_is_decided_in_this_method": true, "net_moment_μB_per_formula_unit": 0.98, "dimensions_of_bonding": 3, "is_polar": false, "nearest_neighbours_Å": {"Ti–Nb": 2.75, "Ti–Ti": 2.75}, "neighbours": {"Ti1": "4 Nb at 2.75 Å and 8 Ti at 3.03 Å [cuboctahedron]", "Ti2": "8 Ti (4 at 2.75 and 4 at 3.03 Å) and 4 Nb at 3.03 Å [cuboctahedron]", "Nb": "12 Ti (4 at 2.75 and 8 at 3.03 Å) [cuboctahedron]"}, "shortest_distances_of_other_pairs_Å": {"Nb–Nb": 3.89}, "lowest_mixture_of_other_formulas": [{"formula": "Ti", "share_of_atoms": 0.75}, {"formula": "Nb", "share_of_atoms": 0.25}], "energy_above_that_mixture_meV_per_atom": 92}, "measured": ["Measured on Ti0.75Nb0.25 (alloy): Sommerfeld coefficient 8.4 mJ/(K²·mol of atoms) (low-temperature specific heat).", "Measured on Ti0.75Nb0.25 (alloy): Sommerfeld coefficient 8.45 mJ/(K²·mol of atoms) (low-temperature specific heat).", "Measured on Ti75Nb25 (phase not stated): band gap 0 eV (a metal, no gap)."], "structure": {"cell": {"a": 3.892, "c": 9.28}, "sites": [["Ti", "2a", 0, 0, 0], ["Ti", "4d", 0, 0.5, 0.25], ["Nb", "2b", 0, 0, 0.5]], "relaxed_in": "r²SCAN", "before_relaxation": {"source": "a calculated one from the Open Quantum Materials Database", "space_group": "I4/mmm", "cell": {"a": 3.959, "c": 8.859}, "sites": [["Ti", "2a", 0, 0, 0], ["Ti", "4d", 0, 0.5, 0.25], ["Nb", "2b", 0, 0, 0.5]]}}, "notes_on_the_results": {"notes": ["Another structure of this formula, one from the Materials Project in space group Amm2, lies 23 meV per atom below the crystal. That structure has a formation energy of 0.069 eV per atom and 17.5 Å³ per atom, and is listed with 4 atoms in its primitive cell. On its own mesh of k-points, that structure's gap is zero in r²SCAN."]}, "run_times": {"relaxation_and_ground_state": ["The learned potential PET-MAD, first guess at the structure, which DFT may not use (4 atoms): 12 s on 4 vCPUs (AMD EPYC).", "r²SCAN single point, 18 runs: from 5 s (4 atoms, 128 k-points, spin-polarised) to 61 s (8 atoms, 256 k-points, spin-polarised, light settings) on 4 vCPUs, summing to 5.5 min.", "r²SCAN single point, 4 runs (spin-polarised): from 19 s (8 atoms, 700 k-points) to 46 s (8 atoms, 1,728 k-points) on 16 vCPUs (Intel Xeon), summing to 1.8 min.", "r²SCAN relaxation, 2 runs (4 atoms, 512 k-points, 6 steps): 12 s and 17 s (spin-polarised) on 4 vCPUs.", "r²SCAN relaxation, 11 runs: from 12 s (4 atoms, 3,456 k-points, 6 steps) to 2.0 min (16 atoms, 150 k-points, spin-polarised, 15 steps) on 16 vCPUs (Intel Xeon), summing to 6.8 min.", "r²SCAN single point with band energies (4 atoms, 3,456 k-points, bands at 284 k-points, spin-polarised): 19 s on 16 vCPUs (Intel Xeon).", "Together these used 2.8 vCPU-hours."]}}